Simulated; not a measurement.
{"material": "amorphous SiO₂/largely crystalline HfO₂ with an oxide layer of Li, at 3.6×10¹⁴ cations/cm²", "family": "thinner and thicker dipole layers between amorphous silica and largely crystalline hafnia", "design": {"dopant": "Li", "codopant": null, "share": 50, "cations": 4}, "added_cations_1e14_per_cm2": {"Li": 3.63}, "method": "Learned potentials made this structure. NEP89 quenched the two films, and PET-MAD relaxed them, and then, with every mass set to 25 u, melted the middle of the stack at 5000 K, held it at 3200 K for 4.5 ps, cooled it to 1400 K in 9 ps and then to 100 K, and relaxed it. r²SCAN at 500 eV (PAW, Γ point, dipole correction) then relaxed it for up to 12 steps, towards 0.12 eV/Å. Atoms tagged 0 stayed where the potentials put them, and those tagged 2 moved as one body. The undoped stacks' and crystalline oxides' values were calculated beforehand in the DFT code, with the same PAW files. A threshold shift is the vacuum step of a blank, which is the same stack with a layer of HfO₂, less this stack's. The blank's layer has as many cations as this one. What HSE06 adds to the blank is taken from a blank with eight. No cell was tested for whether bonds still join the silica to the hafnia.", "check_against_measurements": "At this dose the method failed its check. With La, Al and Y, mean shifts from the blank were 0.165 V off, where predicting no shift gives 0.166, though the three came out in the measured order. From the stack with no layer, which wasn't the check's zero, they were 0.05 V off. The measured values were interpolated or scaled from other doses, and the other elements and quantities are unchecked at this one. No measured shift was compared for Li.", "limits": "There is no silicon channel, gate metal or fixed charge, and the layer was put at the interface by hand. The potentials have no explicit long-range electrostatics. PET-MAD's energies favour large dipoles more than r²SCAN's do, so it probably exaggerates differences between layers. The slab's free faces can set its gap. The melt's height is fixed by an assumed volume for each oxide, which the added thickness mostly repeats.", "note": "This is one small glass. Its step scatters from glass to glass by 0.6 to 1.2 V, depending on the layer, so only the mean of many is a prediction. A state's shares are as the DFT code divides it among the atoms, and another division would give other shares.", "zero_of_the_shifts": "The blank only adds HfO₂ to HfO₂, which should shift nothing, yet its vacuum step lies 0.21 ± 0.05 V from that of the stack with no layer, for an unknown cause. So the zero of these shifts is unsure by about that much, and those from the blank were mostly more negative than the measured ones.", "threshold_shift_of_all_cells_V": {"mean": -0.721, "standard_error": 0.085, "cells": 127, "mean_from_the_stack_with_no_layer": -0.509}, "r2SCAN": {"vacuum_step_hafnia_less_silica_eV": -0.111, "slab_gap_eV": 4.344, "highest_filled_state_shares": {"O": 0.96, "Si": 0.0, "Hf": 0.04, "Li": 0.0}, "lowest_empty_state_shares": {"O": 0.5, "Si": 0.05, "Hf": 0.43, "Li": 0.01}, "threshold_shift_V": -1.16, "largest_force_left_eV_per_angstrom": 0.084, "dopants": {"Li": {"effective_coordination_number": 3.47, "oxygen_bond_angstrom": 1.985, "share_of_its_oxygens_on_Si": 0.71, "share_of_its_oxygens_on_Hf": 0.64}}, "Si_O_Si_bridges": 42, "oxygens_on_one_Si": 12, "O_O_bonds": 0}, "structure_from_the_learned_potentials": {"cell_angstrom": [10.5, 10.5, 27.0], "elements": "O O Si Si O O O O O Si O O O Si Si Si O O Si O Si O O Si O Si O Si O O O O O O O Si Si O Si O Si Si Si O O O Si Si O Si O O O O Si O O Si O O O O O O Si O O O O O Si O Hf O O O O Hf Hf Hf O O O O O Hf O Hf O Hf O O O O Hf Hf O O Hf O O O Hf Hf Hf O O O O Hf O O Hf O O Hf Hf O O O O O O O O Hf O Hf O O O O Hf O O O Hf Hf O Hf O O Hf O O O Li Li Li Li", "tags": "010111000101001111101011001110110110000000100001010000011011101101010011221212221111212121112222121211121222112221121122122111121112122122211212111111", "positions_angstrom": [[4.548, 9.423, 6.226], [9.778, 3.405, 9.362], [1.286, 8.733, 8.836], [0.575, 2.453, 9.726], [6.437, 3.589, 15.188], [3.646, 1.68, 10.798], [8.358, 1.677, 8.397], [8.595, 7.397, 7.69], [8.01, 4.345, 7.502], [4.364, 5.501, 10.048], [7.079, 8.586, 5.737], [0.153, 1.372, 10.873], [4.397, 6.359, 8.614], [4.321, 5.8, 7.117], [4.233, 7.682, 14.791], [3.723, 0.648, 12.084], [8.959, 8.662, 10.008], [6.929, 5.748, 13.188], [9.356, 5.804, 11.423], [0.946, 1.65, 8.379], [9.36, 7.362, 9.102], [2.76, 8.645, 8.148], [5.977, 1.504, 9.647], [2.709, 9.862, 15.815], [8.089, 6.135, 5.511], [7.242, 4.876, 6.157], [7.446, 9.426, 12.041], [4.542, 2.338, 9.638], [2.134, 0.295, 12.346], [6.336, 0.711, 5.255], [4.816, 9.979, 11.848], [2.968, 5.534, 10.877], [6.229, 2.314, 7.294], [4.796, 7.277, 13.307], [1.598, 3.985, 12.89], [0.662, 1.818, 6.768], [0.393, 9.435, 6.161], [3.767, 2.085, 8.229], [6.037, 2.273, 5.697], [2.039, 2.406, 6.192], [8.977, 3.139, 7.966], [6.831, 1.205, 8.295], [0.838, 10.457, 11.423], [0.237, 0.528, 5.862], [6.647, 10.227, 7.674], [4.456, 2.57, 5.556], [3.451, 2.866, 6.811], [8.856, 8.747, 11.652], [1.895, 8.942, 5.719], [1.679, 4.692, 11.418], [9.952, 2.892, 6.683], [6.951, 3.549, 5.185], [3.434, 4.455, 7.093], [9.718, 8.455, 5.568], [8.378, 7.651, 6.103], [4.799, 3.939, 9.808], [1.636, 3.5, 10.289], [3.227, 8.516, 6.574], [10.132, 9.668, 12.154], [0.474, 5.745, 11.391], [3.278, 0.863, 15.961], [3.613, 6.975, 6.247], [4.694, 4.516, 13.091], [5.402, 6.254, 11.064], [6.135, 9.835, 6.176], [8.852, 6.046, 9.886], [0.512, 7.299, 9.012], [9.024, 7.217, 12.199], [0.296, 9.447, 7.774], [5.799, 5.492, 6.551], [5.408, 5.875, 12.704], [1.412, 9.577, 10.19], [1.543, 0.158, 20.285], [5.378, 8.912, 19.806], [9.493, 10.245, 17.711], [0.174, 0.161, 21.758], [1.306, 6.972, 18.1], [9.38, 1.907, 21.386], [1.542, 7.158, 20.284], [9.38, 8.906, 21.388], [0.604, 5.36, 16.085], [8.835, 4.38, 11.957], [1.357, 0.401, 18.189], [3.261, 6.494, 15.34], [5.423, 7.16, 21.764], [4.996, 8.558, 17.756], [8.234, 0.157, 21.814], [5.817, 5.467, 17.757], [2.654, 1.908, 20.002], [9.808, 5.8, 17.626], [9.126, 3.71, 14.717], [7.336, 2.086, 12.533], [0.175, 7.16, 21.759], [8.234, 3.658, 21.812], [4.127, 8.906, 21.389], [6.791, 7.158, 20.29], [5.439, 7.925, 15.863], [0.127, 5.413, 19.801], [7.842, 3.451, 16.61], [7.902, 1.908, 20.002], [3.136, 9.091, 17.204], [8.399, 1.518, 16.592], [7.497, 3.871, 13.503], [1.542, 3.658, 20.285], [2.861, 2.582, 16.832], [8.234, 7.157, 21.815], [5.423, 0.159, 21.763], [7.903, 5.409, 20.001], [4.233, 4.277, 17.062], [2.622, 5.661, 17.049], [7.905, 8.907, 20.002], [5.423, 3.659, 21.764], [4.126, 5.407, 21.39], [1.114, 9.576, 15.763], [6.608, 3.648, 18.191], [4.127, 1.906, 21.391], [6.377, 0.414, 13.023], [9.491, 7.732, 17.142], [0.128, 8.912, 19.802], [5.376, 5.412, 19.807], [6.572, 7.266, 18.257], [0.174, 3.659, 21.757], [2.982, 3.658, 21.812], [2.714, 3.694, 15.224], [7.054, 10.342, 14.756], [10.265, 1.666, 17.714], [4.092, 6.696, 17.94], [6.792, 0.157, 20.291], [6.386, 10.155, 17.808], [1.835, 3.76, 18.11], [7.898, 5.484, 16.897], [2.982, 0.157, 21.813], [0.569, 8.933, 17.586], [0.127, 1.912, 19.8], [2.656, 8.908, 19.998], [3.455, 9.096, 14.573], [9.379, 5.407, 21.387], [6.791, 3.658, 20.29], [5.376, 1.913, 19.806], [0.69, 3.838, 14.781], [9.556, 3.637, 17.754], [2.981, 7.157, 21.812], [7.834, 10.098, 16.555], [2.655, 5.408, 20.0], [4.496, 1.447, 13.267], [0.822, 2.262, 16.062], [5.58, 8.342, 11.577], [4.626, 4.288, 15.01], [8.664, 2.598, 11.179], [3.464, 3.181, 13.318]]}, "structure_after_r2SCAN": {"cell_angstrom": [10.5, 10.5, 27.0], "elements": "O O Si Si O O O O O Si O O O Si Si Si O O Si O Si O O Si O Si O Si O O O O O O O Si Si O Si O Si Si Si O O O Si Si O Si O O O O Si O O Si O O O O O O Si O O O O O Si O Hf O O O O Hf Hf Hf O O O O O Hf O Hf O Hf O O O O Hf Hf O O Hf O O O Hf Hf Hf O O O O Hf O O Hf O O Hf Hf O O O O O O O O Hf O Hf O O O O Hf O O O Hf Hf O Hf O O Hf O O O Li Li Li Li", "tags": "010111000101001111101011001110110110000000100001010000011011101101010011221212221111212121112222121211121222112221121122122111121112122122211212111111", "positions_angstrom": [[4.548, 9.423, 6.226], [9.789, 3.397, 9.357], [1.286, 8.733, 8.836], [0.616, 2.485, 9.716], [6.702, 3.724, 15.211], [3.672, 1.725, 10.805], [8.358, 1.677, 8.397], [8.595, 7.397, 7.69], [8.01, 4.345, 7.502], [4.456, 5.506, 10.04], [7.079, 8.586, 5.737], [0.252, 1.415, 10.891], [4.397, 6.359, 8.614], [4.321, 5.8, 7.117], [4.547, 7.726, 14.761], [3.814, 0.667, 12.071], [8.978, 8.678, 10.007], [7.154, 5.754, 13.086], [9.482, 5.829, 11.426], [0.946, 1.65, 8.379], [9.362, 7.37, 9.109], [2.76, 8.645, 8.148], [5.981, 1.502, 9.64], [3.043, 9.911, 15.786], [8.089, 6.135, 5.511], [7.242, 4.876, 6.157], [7.521, 9.43, 12.068], [4.561, 2.351, 9.627], [2.228, 0.276, 12.332], [6.336, 0.711, 5.255], [4.913, 10.024, 11.795], [3.084, 5.538, 10.891], [6.229, 2.314, 7.294], [5.068, 7.309, 13.259], [1.751, 3.992, 12.85], [0.662, 1.818, 6.768], [0.393, 9.435, 6.161], [3.767, 2.085, 8.229], [6.037, 2.273, 5.697], [2.039, 2.406, 6.192], [8.977, 3.139, 7.966], [6.831, 1.205, 8.295], [0.915, 10.481, 11.424], [0.237, 0.528, 5.862], [6.647, 10.227, 7.674], [4.456, 2.57, 5.556], [3.451, 2.866, 6.811], [8.931, 8.772, 11.658], [1.895, 8.942, 5.719], [1.777, 4.712, 11.394], [9.952, 2.892, 6.683], [6.951, 3.549, 5.185], [3.434, 4.455, 7.093], [9.718, 8.455, 5.568], [8.378, 7.651, 6.103], [4.867, 3.945, 9.757], [1.677, 3.559, 10.224], [3.227, 8.516, 6.574], [10.19, 9.717, 12.147], [0.601, 5.796, 11.366], [3.606, 0.916, 15.916], [3.613, 6.975, 6.247], [4.915, 4.533, 13.059], [5.543, 6.245, 11.006], [6.135, 9.835, 6.176], [8.899, 6.05, 9.91], [0.512, 7.299, 9.012], [9.17, 7.251, 12.194], [0.296, 9.447, 7.774], [5.799, 5.492, 6.551], [5.622, 5.886, 12.648], [1.432, 9.597, 10.172], [1.9, 0.2, 20.239], [5.735, 8.954, 19.76], [9.808, 10.279, 17.668], [0.531, 0.203, 21.712], [1.646, 7.025, 18.059], [9.737, 1.949, 21.339], [1.899, 7.2, 20.238], [9.737, 8.948, 21.342], [0.901, 5.4, 16.063], [9.036, 4.373, 11.942], [1.691, 0.454, 18.135], [3.585, 6.535, 15.308], [5.78, 7.202, 21.718], [5.346, 8.59, 17.722], [8.592, 0.199, 21.768], [6.143, 5.495, 17.696], [3.012, 1.95, 19.955], [10.119, 5.84, 17.609], [9.381, 3.731, 14.674], [7.464, 2.114, 12.536], [0.532, 7.202, 21.712], [8.591, 3.7, 21.766], [4.484, 8.948, 21.343], [7.148, 7.2, 20.244], [5.772, 7.962, 15.809], [0.484, 5.455, 19.755], [8.176, 3.49, 16.578], [8.26, 1.95, 19.956], [3.498, 9.144, 17.161], [8.717, 1.552, 16.537], [7.712, 3.891, 13.502], [1.899, 3.7, 20.238], [3.159, 2.625, 16.786], [8.591, 7.199, 21.769], [5.78, 0.201, 21.717], [8.26, 5.451, 19.955], [4.536, 4.305, 17.019], [2.943, 5.703, 17.028], [8.262, 8.949, 19.956], [5.78, 3.701, 21.718], [4.484, 5.449, 21.344], [1.451, 9.618, 15.723], [6.952, 3.695, 18.152], [4.485, 1.948, 21.345], [6.48, 0.461, 13.03], [9.822, 7.767, 17.095], [0.485, 8.954, 19.756], [5.734, 5.454, 19.761], [6.909, 7.292, 18.206], [0.531, 3.701, 21.71], [3.339, 3.7, 21.766], [2.972, 3.761, 15.186], [7.243, 10.458, 14.737], [10.576, 1.695, 17.693], [4.427, 6.737, 17.89], [7.149, 0.199, 20.245], [6.738, 10.195, 17.762], [2.156, 3.812, 18.068], [8.243, 5.526, 16.849], [3.34, 0.199, 21.767], [0.881, 8.968, 17.542], [0.484, 1.954, 19.753], [3.013, 8.95, 19.952], [3.784, 9.15, 14.534], [9.736, 5.449, 21.34], [7.148, 3.7, 20.244], [5.733, 1.955, 19.76], [0.94, 3.874, 14.788], [9.877, 3.672, 17.721], [3.339, 7.199, 21.765], [8.15, 10.142, 16.488], [3.012, 5.45, 19.954], [4.595, 1.48, 13.24], [1.125, 2.294, 16.039], [5.695, 8.388, 11.616], [4.874, 4.351, 14.989], [8.787, 2.607, 11.195], [3.636, 3.247, 13.309]]}, "run_times": ["melt and quench of 2 cells with the learned potential PET-MAD, 64 runs (150 atoms): 2,123 to 4,184 s each on 4 vCPUs (AMD EPYC, Intel Xeon).", "r²SCAN relaxation, 127 runs (150 atoms): 63 to 584 s each on 16 vCPUs (AMD EPYC, Intel Xeon).", "HSE06 single point, 4 runs (150 atoms): 293 to 664 s each on 16 vCPUs (AMD EPYC)."]}